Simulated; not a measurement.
{"formula": "LaSc5Ru6", "space_group": "Immm", "property": "Bader charges", "method": {"name": "r²SCAN, with Bader's analysis of the density", "program": "our DFT code", "known_error": "In our tests on over 100 crystals, our DFT code's and VASP's mean charges of an element differed by 0.01 e in the median, and by about 0.3 e at most, in perchlorates, where our DFT code's match a calculation with all the electrons."}, "notes": ["Sites are numbered by element in the order of the structure's list, and are given only where an element's atoms differ by 0.05 e or more.", "A Bader charge is not an oxidation state: in a salt it's usually smaller, and in an alloy it also counts how the atoms share the space.", "Our own script averages the atoms' charges, and gives any maximum of the density on a bond between two like atoms of a non-metal or metalloid to those atoms.", "Electrons between the atoms, as in an electride, count as an atom's unless the density has a maximum there."], "values": {"mean_charges_e": {"La": 0.88, "Sc": 1.5, "Ru": -1.4}, "charges_of_unlike_sites_e": {"Ru1": -1.35, "Ru2": -1.42}, "mean_basin_volumes_Å3": {"La": 18.3, "Sc": 10.2, "Ru": 22.5}}, "structure": {"cell": {"a": 4.574, "b": 6.486, "c": 13.773}, "sites": [["La", "2a", 0, 0, 0], ["Sc", "2d", 0.5, 0, 0.5], ["Sc", "4i", 0, 0, 0.3344], ["Sc", "4j", 0.5, 0, 0.1748], ["Ru", "4h", 0, 0.248, 0.5], ["Ru", "8l", 0, 0.2516, 0.1678]], "relaxed_in": "r²SCAN", "starting_structure": "a calculated one from the Alexandria database"}, "ground_state": {"method": "r²SCAN", "program": "our DFT code", "energy_above_hull_meV_per_atom": 38, "magnetic_order": "none"}, "run_times": {"this_property": ["Our DFT code, r²SCAN single point with Bader charges (12 atoms, 480 k-points): 15 s on 16 vCPUs (Intel Xeon)."]}}